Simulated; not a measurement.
{"reaction": "SiH2Br2 → SiH2Br + Br", "what": "Loss of Br from dibromosilane as a radical, in the gas", "about": "Each species is calculated as one uncharged molecule in vacuum, in its lowest form found, whatever its form in a real solid, liquid or vapour. Molecules are chosen to fill series, and some have never been made.", "series": ["Loss of Br from MH2Br2 as a radical, in the gas", "Loss of X from SiH2X2 as a radical, in the gas", "Loss of Br from SiBrₙH₄₋ₙ as a radical, in the gas"], "method": {"program": "The DFT code, in Gaussian basis sets, with all electrons and scalar relativity (X2C).", "structures": "Shapes, conformers and spins were searched with the learned potential OrbMol-v2. The lowest few of each spin were then relaxed in PBE0-D3(BJ), which also gave the harmonic vibrations. That used x2c-TZVPPall on C and H, and the energies' basis on other atoms.", "energies": "Single points on those structures, each with a search for lower electronic states, in x2c-TZVPPall (quadruple zeta from K on) with added diffuse functions, and with no counterpoise correction. Open shells are unrestricted, and so is a singlet where that lowers it. Each species has the spin that is lowest in ωB97M-V, which is the main method. ωB97M(2) is a double hybrid.", "CCSD(T)": "On restricted Hartree–Fock orbitals, in x2c-TZVPPall, plus MP2's change on going to x2c-QZVPPall with added diffuse functions. Hf to Hg instead have cc-pwCVTZ-PP and cc-pwCVQZ-PP, with core potentials. The valence is correlated, with any shells just under it, and the rest is frozen. It isn't extrapolated to a complete basis.", "thermal_terms": "An ideal gas at 1 bar, of rigid rotors with PBE0-D3(BJ)'s unscaled harmonic vibrations. The entropy of modes under about 100 cm⁻¹ is damped by Grimme's formula. Only one conformer counts, so entropies and free energies of floppy molecules are rough. All the methods share these terms, and the spin–orbit shift.", "charges_and_bond_orders": "Intrinsic charges and spin populations come from the DFT code's own form of intrinsic atomic orbitals, and bond orders are Wiberg–Mayer indices in similar orbitals.", "spin_orbit_coupling": "Only degenerate radicals' first-order lowering is counted, from their PBE0 orbitals, or for a free atom from the DFT code's built-in PBE atom."}, "check_against_measurements": "On 36 measured main-group bond enthalpies (nearly all to H, halogens or alkyls, and none of them to Ga or In), ωB97M-V is off by a mean of 10 kJ/mol (3.1%), and passes the marks that were set beforehand. Its changes between like molecules are 18% off, and 40 of the 40 clear ones have the right sign. The other methods' mean errors are PBE0-D3(BJ) 4.7% on 39, r²SCAN-D4 5.4% on 39, ωB97M(2) 3.3%, CCSD(T) 3.3% on 38. Cases that the two ωB97M functionals were probably fitted to don't count for those.", "check_of_the_search": "Of 139 random reactions that were searched again, with 2.5 times the effort and other random starts, 0 of 263 species and 2 of 32 saddles came out over 4 kJ/mol lower. The largest fall in a barrier was 41 kJ/mol (13%). The reaction enthalpies moved by a mean of 0.1 kJ/mol (0.04%). That leaves out 1 whose repeat hadn't ended.", "products_less_reactants": {"enthalpy_at_298_K_kJ_per_mol": {"ωB97M-V": 380.7, "PBE0-D3(BJ)": 375.6, "r²SCAN-D4": 373.9, "ωB97M(2)": 387.2, "CCSD(T)": 382.7}, "agreement": "The 5 values agree on its sign. They span 13 kJ/mol, or 3% of ωB97M-V's.", "its_parts_kJ_per_mol": {"ωB97M-V electronic energy": 401.6, "spin–orbit shift": -15.4, "PBE0-D3(BJ) zero-point energy": -8.8, "heating to 298 K": 3.4}, "PBE0-D3(BJ)_entropy_at_298_K_J_per_mol_K": 139, "ωB97M-V_Gibbs_energy_at_1_bar_kJ_per_mol": {"298 K": 339, "500 K": 311, "700 K": 282}, "D3(BJ)_dispersion's_part_of_PBE0's_value_kJ_per_mol": 5.9}, "the_broken_bond_in_PBE0-D3(BJ)": {"ligand": "Br", "distances_Å": {"Si–Br": 2.205}, "bond_order": 0.95, "relaxed_force_constant_N_per_m": 237, "ligand's_intrinsic_charge_e": -0.25, "ligand's_Bader_charge_e": -0.7, "electronic_energy_to_part_the_unrelaxed_fragments_kJ_per_mol": 396, "their_relaxation_afterwards_kJ_per_mol": {"the rest": 0, "the ligand": 0}}, "ceilings_on_the_rate": {"method": "A rough ceiling, as no path was searched: the equilibrium constant, times the rate at which the two products would rejoin if every collision of hard spheres 5 Å across did so, and at most kT/h. A barrier to rejoining, a change of spin or the need to line up makes the real rate lower, perhaps by powers of ten. It's the forward rate alone, in the high-pressure limit, so a small molecule at a reactor's pressure can be far slower, and a surface far faster. The rates aren't checked against measurements, and an error of 10 kJ/mol changes one 8-fold at 300 °C. The methods share their entropies, whose error can be tenfold too, and isn't in the spread.", "200 °C": {"log10_of_the_rate_per_s": {"ωB97M-V": -25.0, "PBE0-D3(BJ)": -24.4, "r²SCAN-D4": -24.2, "ωB97M(2)": -25.7, "CCSD(T)": -25.2}, "spread_across_methods_in_powers_of_ten": 1.5, "in_ωB97M-V": {"set_by": "the products' parting", "ΔH_kJ_per_mol": 381, "log10_of_the_prefactor_of_exp(−ΔH/RT)_per_s": 17.1}}, "300 °C": {"log10_of_the_rate_per_s": {"ωB97M-V": -17.7, "PBE0-D3(BJ)": -17.2, "r²SCAN-D4": -17.1, "ωB97M(2)": -18.3, "CCSD(T)": -17.9}, "spread_across_methods_in_powers_of_ten": 1.2, "in_ωB97M-V": {"set_by": "the products' parting", "ΔH_kJ_per_mol": 381, "log10_of_the_prefactor_of_exp(−ΔH/RT)_per_s": 17.1}}, "400 °C": {"log10_of_the_rate_per_s": {"ωB97M-V": -12.5, "PBE0-D3(BJ)": -12.1, "r²SCAN-D4": -12.0, "ωB97M(2)": -13.0, "CCSD(T)": -12.7}, "spread_across_methods_in_powers_of_ten": 1.0, "in_ωB97M-V": {"set_by": "the products' parting", "ΔH_kJ_per_mol": 381, "log10_of_the_prefactor_of_exp(−ΔH/RT)_per_s": 17.0}}}, "species": [{"species": "SiH2Br2", "name": "dibromosilane", "formula": "H2Br2Si", "spin": "singlet", "starts_relaxed": {"by the learned potential": 16, "by DFT, until clearly higher": 3}, "in_PBE0-D3(BJ)": {"bonds_to_the_centre": [{"ligand": "H", "count": 2, "distances_Å": {"Si–H": 1.475}, "bond_order": 0.91, "relaxed_force_constant_N_per_m": 294, "ligand's_intrinsic_charge_e": -0.11}, {"ligand": "Br", "count": 2, "distances_Å": {"Si–Br": 2.205}, "bond_order": 0.95, "relaxed_force_constant_N_per_m": 237, "ligand's_intrinsic_charge_e": -0.25}], "angles_degrees": {"Br–Si–Br": [111], "Br–Si–H": [108], "H–Si–H": [113]}, "centre's_charge_e": {"intrinsic": 0.72, "Bader": 2.69}, "dipole_moment_D": 1.04, "highest_filled_level_eV": -8.6, "orbital_gap_eV": 7.78, "zero_point_energy_kJ_per_mol": 50.9, "entropy_at_298_K_J_per_mol_K": 310, "strongest_harmonic_infrared_bands_[cm⁻¹,km/mol]": [[469, 100], [832, 256], [935, 101], [2258, 57], [2276, 58]], "atoms_Å": "Si 0.000 0.000 0.000; H -0.042 1.092 -0.991; H -0.880 0.251 1.157; Br 2.071 -0.198 0.731; Br -0.661 -1.856 -0.988"}}, {"species": "SiH2Br", "name": "bromodihydridosilicon", "formula": "H2BrSi", "spin": "doublet", "⟨S²⟩_in_ωB97M-V": 0.752, "starts_relaxed": {"by the learned potential": 16, "by DFT, until clearly higher": 3}, "in_PBE0-D3(BJ)": {"bonds_to_the_centre": [{"ligand": "H", "count": 2, "distances_Å": {"Si–H": 1.487}, "bond_order": 0.94, "relaxed_force_constant_N_per_m": 277, "ligand's_intrinsic_charge_e": -0.1}, {"ligand": "Br", "count": 1, "distances_Å": {"Si–Br": 2.215}, "bond_order": 1.06, "relaxed_force_constant_N_per_m": 232, "ligand's_intrinsic_charge_e": -0.24}], "angles_degrees": {"Br–Si–H": [109], "H–Si–H": [111]}, "centre's_charge_e": {"intrinsic": 0.44, "Bader": 1.98}, "centre's_intrinsic_spin_population": 0.87, "dipole_moment_D": 1.05, "highest_filled_level_eV": -6.52, "orbital_gap_eV": 3.62, "zero_point_energy_kJ_per_mol": 42.1, "entropy_at_298_K_J_per_mol_K": 274, "strongest_harmonic_infrared_bands_[cm⁻¹,km/mol]": [[429, 42], [692, 56], [906, 86], [2180, 59], [2220, 91]], "atoms_Å": "Si 0.000 0.000 0.000; H 1.081 -0.802 -0.632; H 0.397 1.428 0.121; Br -0.375 -0.802 2.030"}}, {"species": "Br", "name": "bromine atom", "formula": "Br", "smiles": "[Br]", "spin": "doublet", "⟨S²⟩_in_ωB97M-V": 0.752}], "run_times": ["search over shapes, conformers and spins, with the learned potential OrbMol-v2, 2 runs (4 to 5 atoms): 10 to 26 s each on 4 vCPUs (AMD EPYC).", "PBE0-D3(BJ) relaxations and vibrations, in the DFT code, 3 runs (1 to 5 atoms): 7 to 143 s each on 4 vCPUs (AMD EPYC, Intel Xeon).", "single points in four functionals, with PBE0's charges and bond orders, in the DFT code, 3 runs (1 to 5 atoms): 12 to 48 s each on 4 vCPUs (AMD EPYC, Intel Xeon).", "CCSD(T) in a triple-zeta basis, and MP2 in a quadruple-zeta one, in the DFT code (5 atoms): 16 s on 8 vCPUs (AMD EPYC).", "CCSD(T) in a triple-zeta basis, and MP2 in a quadruple-zeta one, in the DFT code, 2 runs (1 to 4 atoms): 4 to 19 s each on 4 vCPUs (AMD EPYC).", "PBE0-D3(BJ) single points of the two unrelaxed fragments, in the DFT code (4 atoms): 6 s on 4 vCPUs (AMD EPYC)."]}